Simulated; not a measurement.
{"series": "Capture at the (0/-1) level of v_As in zinc-blende GaAs, alone and with a neighbouring defect", "what_changes": "the neighbour", "about": "These values are gathered from the members' own records, and the series may have further members that aren't given here. A pair of members is compared in the methods that have both. The methods disagree on it if two put it in opposite orders, each by more than any stated margin, and it's otherwise too close to tell if one is within that margin. Signs are counted likewise. A percentage is null where the mean size is within the margin. Agreement between methods doesn't show that they're right.", "quantities": [{"quantity": "the level above the valence band, in eV", "methods_and_checks": ["DFT, in supercells of 120 to 224 sites, with the screened hybrid HSE06, r²SCAN with 1/ε∞ of exact exchange (DD-r²SCAN), the middle-range hybrid HISS and plain r²SCAN. Each has its own band edges and its own curves, along the line between the two charges' minima. A small v is a vacancy. HSE06's levels passed their lab check, missing 55 measured ones, mostly in Si, Ge and GaN, by 0.13 eV on average (10% of the gap), while HISS's and r²SCAN's failed it. HSE06's differences within a host missed by 0.14 eV, nearly their own mean size, its only three in oxides were about 0.4 eV too shallow, and no gate oxide or silicon nitride was checked."], "members": [{"member": "v_As", "note": "0 is never the stable charge. Its own record has further notes.", "HSE06": 0.65, "DD-r²SCAN": 0.72, "HISS": 0.97}, {"member": "v_As–v_Ga", "note": "-1 is never the stable charge. Its own record has further notes.", "HSE06": 0.99, "DD-r²SCAN": 0.92}, {"member": "v_As–H_i", "note": "-1 is never the stable charge. Its own record has further notes.", "HISS": 1.43, "r²SCAN": 0.94}, {"member": "Be_Ga–v_As", "note": "-1 is never the stable charge. Its own record has further notes.", "HSE06": 1.11, "DD-r²SCAN": 1.06, "HISS": 1.35, "r²SCAN": 0.83}, {"member": "B_Ga–v_As", "note": "Its own record has further notes. The search for starts, in HSE06 or r²SCAN, met a state well under its own lowest B_Ga–v_As(-1), at this charge or another, in which the host had rearranged further or another defect had formed. That state wasn't taken as a start.", "HSE06": 0.92, "DD-r²SCAN": 0.93}, {"member": "C_As–v_As", "note": "-1 is never the stable charge. Its own record has further notes.", "HSE06": 1.12, "DD-r²SCAN": 1.07, "HISS": 1.36, "r²SCAN": 0.84}, {"member": "N_As–v_As", "note": "0 is never the stable charge. Its own record has further notes.", "HSE06": 0.68, "DD-r²SCAN": 0.74, "HISS": 1.02}, {"member": "O_As–v_As", "note": "-1 is never the stable charge. Its own record has further notes. The search for starts, in HSE06 or r²SCAN, met a state well under its own lowest O_As–v_As(-1), at this charge or another, in which the host had rearranged further or another defect had formed. That state wasn't taken as a start.", "HSE06": 1.21, "DD-r²SCAN": 1.15, "HISS": 1.45, "r²SCAN": 0.92}, {"member": "Mg_Ga–v_As", "note": "Its own record has further notes.", "DD-r²SCAN": 0.95, "HISS": 1.26, "r²SCAN": 0.72}, {"member": "Si_As–v_As", "note": "-1 is never the stable charge. Its own record has further notes.", "HSE06": 1.11, "DD-r²SCAN": 1.06, "HISS": 1.35, "r²SCAN": 0.83}, {"member": "Si_Ga–v_As", "note": "Its own record has further notes. The search for starts, in HSE06 or r²SCAN, met a state well under its own lowest Si_Ga–v_As(-1), at this charge or another, in which the host had rearranged further or another defect had formed. That state wasn't taken as a start.", "HSE06": 1.13, "DD-r²SCAN": 1.09, "HISS": 1.38, "r²SCAN": 0.87}, {"member": "Cu_Ga–v_As", "note": "0 is never the stable charge. Its own record has further notes.", "HSE06": 0.24, "HISS": 0.3, "r²SCAN": 0.19}, {"member": "Zn_Ga–v_As", "note": "-1 is never the stable charge. Its own record has further notes.", "HSE06": 1.09, "r²SCAN": 0.81}, {"member": "Ga_As–v_As", "note": "Its own record has further notes."}, {"member": "Sn_Ga–v_As", "note": "Its own record has further notes."}]}, {"quantity": "the mean of the two charges' relaxation energies, in eV", "methods_and_checks": ["DFT, in supercells of 120 to 224 sites, with the screened hybrid HSE06, r²SCAN with 1/ε∞ of exact exchange (DD-r²SCAN), the middle-range hybrid HISS and plain r²SCAN. Each has its own band edges and its own curves, along the line between the two charges' minima. A small v is a vacancy. These missed their lab check: 20 in HSE06, mostly in GaN, were too large by 0.17 eV on average (53% of their mean), as an offset and not a factor, though changes within a host were good to 28%."], "members": [{"member": "v_As", "note": "0 is never the stable charge. Its own record has further notes. DD-r²SCAN's and r²SCAN's rest on an extended curve."}, {"member": "v_As–v_Ga", "note": "-1 is never the stable charge. Its own record has further notes."}, {"member": "v_As–H_i", "note": "-1 is never the stable charge. Its own record has further notes. HSE06's, DD-r²SCAN's, HISS's and r²SCAN's rest on an extended curve."}, {"member": "Be_Ga–v_As", "note": "-1 is never the stable charge. Its own record has further notes."}, {"member": "B_Ga–v_As", "note": "Its own record has further notes."}, {"member": "C_As–v_As", "note": "-1 is never the stable charge. Its own record has further notes."}, {"member": "N_As–v_As", "note": "0 is never the stable charge. Its own record has further notes. HSE06's, DD-r²SCAN's and r²SCAN's rest on an extended curve."}, {"member": "O_As–v_As", "note": "-1 is never the stable charge. Its own record has further notes."}, {"member": "Mg_Ga–v_As", "note": "Its own record has further notes."}, {"member": "Si_As–v_As", "note": "-1 is never the stable charge. Its own record has further notes."}, {"member": "Si_Ga–v_As", "note": "Its own record has further notes."}, {"member": "Cu_Ga–v_As", "note": "0 is never the stable charge. Its own record has further notes."}, {"member": "Zn_Ga–v_As", "note": "-1 is never the stable charge. Its own record has further notes."}, {"member": "Ga_As–v_As", "note": "Its own record has further notes."}, {"member": "Sn_Ga–v_As", "note": "Its own record has further notes."}]}, {"quantity": "the classical barrier to capturing an electron, in eV, where the level is in the gap and the curves give one under 2.5", "methods_and_checks": ["DFT, in supercells of 120 to 224 sites, with the screened hybrid HSE06, r²SCAN with 1/ε∞ of exact exchange (DD-r²SCAN), the middle-range hybrid HISS and plain r²SCAN. Each has its own band edges and its own curves, along the line between the two charges' minima. A small v is a vacancy. These missed their lab check: half of 16 in HSE06 were 0.12 to 2.3 eV where the measured activation energy is under 0.09, so a high one doesn't show that the real capture is slow."], "members": [{"member": "v_As", "note": "0 is never the stable charge. Its own record has further notes.", "HSE06": 0.0, "DD-r²SCAN": 0.01, "HISS": 0.0, "r²SCAN": 0.03}, {"member": "v_As–v_Ga", "note": "-1 is never the stable charge. Its own record has further notes.", "HSE06": 0.0, "DD-r²SCAN": 0.0, "HISS": 0.09, "r²SCAN": 0.01}, {"member": "v_As–H_i", "note": "-1 is never the stable charge. Its own record has further notes.", "HSE06": 0.06, "DD-r²SCAN": 0.05, "HISS": 0.03}, {"member": "Be_Ga–v_As", "note": "-1 is never the stable charge. Its own record has further notes.", "HSE06": 0.03, "DD-r²SCAN": 0.02, "HISS": 0.01, "r²SCAN": 0.06}, {"member": "B_Ga–v_As", "note": "Its own record has further notes.", "HSE06": 0.01, "DD-r²SCAN": 0.01, "HISS": 0.0, "r²SCAN": 0.04}, {"member": "C_As–v_As", "note": "-1 is never the stable charge. Its own record has further notes.", "HSE06": 0.03, "DD-r²SCAN": 0.02, "HISS": 0.01, "r²SCAN": 0.06}, {"member": "N_As–v_As", "note": "0 is never the stable charge. Its own record has further notes.", "HSE06": 0.02, "DD-r²SCAN": 0.01, "HISS": 0.07, "r²SCAN": 0.01}, {"member": "O_As–v_As", "note": "-1 is never the stable charge. Its own record has further notes.", "HSE06": 0.03, "DD-r²SCAN": 0.02, "HISS": 0.01, "r²SCAN": 0.06}, {"member": "Mg_Ga–v_As", "note": "Its own record has further notes. HSE06's, DD-r²SCAN's, HISS's and r²SCAN's rest on an extended curve.", "HSE06": 0.01, "DD-r²SCAN": 0.01, "HISS": 0.0, "r²SCAN": 0.03}, {"member": "Si_As–v_As", "note": "-1 is never the stable charge. Its own record has further notes.", "HSE06": 0.03, "DD-r²SCAN": 0.02, "HISS": 0.01, "r²SCAN": 0.06}, {"member": "Si_Ga–v_As", "note": "Its own record has further notes.", "HSE06": 0.04, "DD-r²SCAN": 0.03, "HISS": 0.02, "r²SCAN": 0.07}, {"member": "Cu_Ga–v_As", "note": "0 is never the stable charge. Its own record has further notes."}, {"member": "Zn_Ga–v_As", "note": "-1 is never the stable charge. Its own record has further notes.", "HSE06": 0.03, "DD-r²SCAN": 0.02, "HISS": 0.01, "r²SCAN": 0.06}, {"member": "Ga_As–v_As", "note": "Its own record has further notes."}, {"member": "Sn_Ga–v_As", "note": "Its own record has further notes.", "HSE06": 0.02, "DD-r²SCAN": 0.02, "HISS": 0.01, "r²SCAN": 0.04}]}, {"quantity": "the classical barrier to capturing a hole, in eV, where the level is in the gap and the curves give one under 2.5", "methods_and_checks": ["DFT, in supercells of 120 to 224 sites, with the screened hybrid HSE06, r²SCAN with 1/ε∞ of exact exchange (DD-r²SCAN), the middle-range hybrid HISS and plain r²SCAN. Each has its own band edges and its own curves, along the line between the two charges' minima. A small v is a vacancy. These missed their lab check: half of 16 in HSE06 were 0.12 to 2.3 eV where the measured activation energy is under 0.09, so a high one doesn't show that the real capture is slow."], "members": [{"member": "v_As", "note": "0 is never the stable charge. Its own record has further notes. HSE06's, DD-r²SCAN's and r²SCAN's rest on an extended curve.", "r²SCAN": 0.03}, {"member": "v_As–v_Ga", "note": "-1 is never the stable charge. Its own record has further notes. HSE06's and r²SCAN's rest on an extended curve.", "r²SCAN": 0.03}, {"member": "v_As–H_i", "note": "-1 is never the stable charge. Its own record has further notes. HSE06's is not found, as the level stops moving. r²SCAN's rests on an extended curve."}, {"member": "Be_Ga–v_As", "note": "-1 is never the stable charge. Its own record has further notes. HSE06's is not found, as the level stops moving."}, {"member": "B_Ga–v_As", "note": "Its own record has further notes. r²SCAN's rests on an extended curve. In DD-r²SCAN and HISS the carrier moves to other atoms on the way to the valence band, and the curves follow it."}, {"member": "C_As–v_As", "note": "-1 is never the stable charge. Its own record has further notes. HSE06's is 1.2 to 1.8, by where the extension begins. HISS's rests on an extended curve."}, {"member": "N_As–v_As", "note": "0 is never the stable charge. Its own record has further notes. HSE06's, DD-r²SCAN's, HISS's and r²SCAN's rest on an extended curve.", "HSE06": 0.04, "DD-r²SCAN": 0.05, "r²SCAN": 0.0}, {"member": "O_As–v_As", "note": "-1 is never the stable charge. Its own record has further notes. HSE06's, DD-r²SCAN's and r²SCAN's rest on an extended curve."}, {"member": "Mg_Ga–v_As", "note": "Its own record has further notes. HISS's rests on an extended curve."}, {"member": "Si_As–v_As", "note": "-1 is never the stable charge. Its own record has further notes. HSE06's is not found, as the level stops moving. HISS's rests on an extended curve."}, {"member": "Si_Ga–v_As", "note": "Its own record has further notes. HSE06's is not found, as the level stops moving."}, {"member": "Cu_Ga–v_As", "note": "0 is never the stable charge. Its own record has further notes. HSE06's, DD-r²SCAN's, HISS's and r²SCAN's rest on an extended curve.", "HSE06": 0.06, "HISS": 0.07, "r²SCAN": 0.07}, {"member": "Zn_Ga–v_As", "note": "-1 is never the stable charge. Its own record has further notes. HSE06's is not found, as the level stops moving."}, {"member": "Ga_As–v_As", "note": "Its own record has further notes. HSE06's, DD-r²SCAN's, HISS's and r²SCAN's rest on an extended curve."}, {"member": "Sn_Ga–v_As", "note": "Its own record has further notes. HSE06's is not found, as the level stops moving."}]}]}